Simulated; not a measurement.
{"formula": "MoP4O12", "space_group": "P-1", "property": "electric field gradients and quadrupole couplings", "method": {"name": "r²SCAN+U (U = 2.7 eV on Mo)", "program": "dft", "known_error": "In our tests on 74 crystals, none a known magnet or with a U, 83 quadrupole couplings lay typically 10% from the measured ones, but small ones can be far off, and in four salts with nearly degenerate d orbitals Fe's Mössbauer splittings were mostly 1.6 to 3 times too large."}, "notes": ["The gradients are for atoms at rest. Vzz is the tensor's principal value of largest size. A coupling is the size of eQVzz/h, for the isotope's tabulated quadrupole moment Q (Stone, IAEA, INDC(NDS)-0833, 2021). A site's number counts its element's sites in the structure's order.", "The gradients are those of the magnetic state, whose order, uneven filling of the orbitals or slight distortion can give a site a gradient or an asymmetry that the structure's symmetry forbids. Where it makes a site's atoms differ, the largest is given. An NQR line leaves out the hyperfine field of that order, which would split it.", "The remaining notes are on the crystal's structure and ground state.", "The gap in r²SCAN+U may be too narrow, but a U on Mo or W can also open a gap in a crystal that is really a metal.", "r²SCAN+U can choose the wrong magnetic order, or give one to a crystal that really has none.", "With a U, an order of the d orbitals can distort a crystal far more than it really does."], "caution": "Some of these results are doubtful; see the notes after them.", "values": {"sites": {"Mo": {"Vzz_1e21_V_per_m2": -11.5, "asymmetry": 0.73, "isotope": "95Mo", "quadrupole_coupling_size_MHz": 6.1, "highest_NQR_line_MHz": 1.69}, "P1": {"Vzz_1e21_V_per_m2": -4.6, "asymmetry": 0.79}, "P2": {"Vzz_1e21_V_per_m2": -4.42, "asymmetry": 0.83}, "P3": {"Vzz_1e21_V_per_m2": -7.77, "asymmetry": 0.63}, "P4": {"Vzz_1e21_V_per_m2": -7.72, "asymmetry": 0.62}, "O1": {"Vzz_1e21_V_per_m2": 11.2, "asymmetry": 0.19, "Vzz_axis": "towards a neighbouring P", "isotope": "17O", "quadrupole_coupling_size_MHz": 6.96, "highest_NQR_line_MHz": 2.07}, "O2": {"Vzz_1e21_V_per_m2": 10.4, "asymmetry": 0.4, "Vzz_axis": "towards a neighbouring P", "isotope": "17O", "quadrupole_coupling_size_MHz": 6.43, "highest_NQR_line_MHz": 1.87}, "O3": {"Vzz_1e21_V_per_m2": 11.2, "asymmetry": 0.06, "Vzz_axis": "towards a neighbouring P", "isotope": "17O", "quadrupole_coupling_size_MHz": 6.93, "highest_NQR_line_MHz": 2.08}, "O4": {"Vzz_1e21_V_per_m2": 6.99, "asymmetry": 0.12, "Vzz_axis": "towards a neighbouring P", "isotope": "17O", "quadrupole_coupling_size_MHz": 4.32, "highest_NQR_line_MHz": 1.29}, "O5": {"Vzz_1e21_V_per_m2": 10.2, "asymmetry": 0.26, "Vzz_axis": "towards a neighbouring P", "isotope": "17O", "quadrupole_coupling_size_MHz": 6.3, "highest_NQR_line_MHz": 1.87}, "O6": {"Vzz_1e21_V_per_m2": 10.1, "asymmetry": 0.23, "Vzz_axis": "at 12° to its shortest bond (to P)", "isotope": "17O", "quadrupole_coupling_size_MHz": 6.25, "highest_NQR_line_MHz": 1.86}, "O7": {"Vzz_1e21_V_per_m2": 13.7, "asymmetry": 0.33, "Vzz_axis": "at 23° to its shortest bond (to P)", "isotope": "17O", "quadrupole_coupling_size_MHz": 8.48, "highest_NQR_line_MHz": 2.49}, "O8": {"Vzz_1e21_V_per_m2": 14.5, "asymmetry": 0.34, "Vzz_axis": "at 19° to its shortest bond (to P)", "isotope": "17O", "quadrupole_coupling_size_MHz": 8.95, "highest_NQR_line_MHz": 2.63}, "O9": {"Vzz_1e21_V_per_m2": 10.3, "asymmetry": 0.35, "Vzz_axis": "at 12° to its shortest bond (to P)", "isotope": "17O", "quadrupole_coupling_size_MHz": 6.41, "highest_NQR_line_MHz": 1.88}, "O10": {"Vzz_1e21_V_per_m2": 6.82, "asymmetry": 0.03, "Vzz_axis": "towards a neighbouring P", "isotope": "17O", "quadrupole_coupling_size_MHz": 4.22, "highest_NQR_line_MHz": 1.27}, "O11": {"Vzz_1e21_V_per_m2": 14.6, "asymmetry": 0.29, "Vzz_axis": "at 19° to its shortest bond (to P)", "isotope": "17O", "quadrupole_coupling_size_MHz": 9.04, "highest_NQR_line_MHz": 2.67}, "O12": {"Vzz_1e21_V_per_m2": 13.8, "asymmetry": 0.28, "Vzz_axis": "at 22° to its shortest bond (to P)", "isotope": "17O", "quadrupole_coupling_size_MHz": 8.55, "highest_NQR_line_MHz": 2.52}}}, "structure": {"cell": {"a": 7.295, "b": 7.393, "c": 9.691, "alpha": 107.51, "beta": 99.79, "gamma": 111.21}, "sites": [["Mo", "2i", 0.0571, 0.3028, 0.2497], ["P", "2i", 0.2615, 0.7868, 0.5242], ["P", "2i", 0.2639, 0.2342, 0.9707], ["P", "2i", 0.2799, 0.0045, 0.3145], ["P", "2i", 0.3105, 0.534, 0.8154], ["O", "2i", 0.0956, 0.7378, 0.598], ["O", "2i", 0.1362, 0.5955, 0.8315], ["O", "2i", 0.1517, 0.0007, 0.9033], ["O", "2i", 0.1704, 0.8227, 0.1702], ["O", "2i", 0.2092, 0.3521, 0.1014], ["O", "2i", 0.242, 0.1999, 0.3397], ["O", "2i", 0.2451, 0.9586, 0.4626], ["O", "2i", 0.2487, 0.3169, 0.8401], ["O", "2i", 0.2603, 0.6089, 0.3998], ["O", "2i", 0.3676, 0.5133, 0.6769], ["O", "2i", 0.4753, 0.9169, 0.6546], ["O", "2i", 0.4961, 0.702, 0.9707]], "relaxed_in": "r²SCAN+U (U = 2.7 eV on Mo)", "starting_structure": "a calculated one from the Alexandria database"}, "ground_state": {"method": "r²SCAN+U", "program": "dft", "energy_above_hull_meV_per_atom": 17, "magnetic_order": "antiferromagnetic"}, "notes_on_the_results": {"notes": ["By Löwdin's projections, O11's p orbital along the axis of Vzz holds 1.47 electrons, and the two across it 1.82 each on average; O12's p orbital along the axis of Vzz holds 1.47 electrons, and the two across it 1.81 each on average; O8's p orbital along the axis of Vzz holds 1.47 electrons, and the two across it 1.81 each on average. These counts move charge from anions to cations, so they compare only between sites with like neighbours, and to about 0.03 electron. In our tests such counts followed large changes of a gradient, but not always those of about 10%.", "Where the asymmetry is near 1, Vzz's sign and axis say little.", "The remaining notes are on the crystal's structure and ground state.", "The crystal's relaxation began in space group C2/c with 34 atoms in the primitive cell, and didn't keep that symmetry.", "Another structure of this formula, one from the Materials Project in space group C2/c, lies 6 meV per atom below the crystal.", "The electrons with a U may settle in several states, and this is the lowest that a search found in this cell."]}, "run_times": {"this_property": ["r²SCAN+U single point with electric field gradients (34 atoms, 100 k-points, spin-polarised): 2.1 min on 16 vCPUs (AMD EPYC).", "r²SCAN+U single point (34 atoms, 100 k-points, spin-polarised): 2.7 min on 16 vCPUs (AMD EPYC).", "Together these used 76 vCPU-minutes."]}}